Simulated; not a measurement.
{"conductor": "Mo3Al (A15)", "grain_boundary": "asymmetric 61.9° boundary (1 -5 5)/(-7 -1 1) (Σ17)", "series": ["Asymmetric high-angle grain boundaries in Mo3Al (A15)", "The asymmetric 61.9° boundary (1 -5 5)/(-7 -1 1) (Σ17) in cubic conductors"], "method_of_the_energies": "Plane-wave PAW DFT in our DFT code, at 0 K, without vibrations or spin–orbit coupling. The periodic cell has 344 atoms, and two boundaries about 15 Å apart, which an inversion makes alike. r²SCAN relaxed its atoms (to 0.015 eV/Å, on a coarser mesh, and without the program's test for saddles) and its third vector. The energies are single points on a mesh of 12 k-points in the whole zone, in a single layer along the normal, with a Gaussian smearing of 0.15 eV extrapolated to none, and with the search for lower electronic states on. Those in PBEsol and RPBE are on r²SCAN's structures, scaled evenly to each method's own bulk volume. The plane waves fade out smoothly around 450 eV in r²SCAN, 450 eV in PBEsol and 450 eV in RPBE. The boundary's energy is the excess over the perfect crystal, on the same k-points in the plane, so that much of their error cancels.", "method_of_the_resistance": "Landauer transmission at zero bias between two semi-infinite perfect crystals, from plane-wave PAW DFT in our DFT code, in r²SCAN, PBEsol and LAK (the meta-GGA of Lebeda, Aschebrock and Kümmel), all on one structure. The junction's potential comes from a slab of 523 atoms, with about 15 Å or more of each crystal, k-points that span 38 Å or more, a Gaussian smearing of 0.1 eV and no search for lower electronic states. Each crystal's potential comes from a bulk run of its own. The plane waves fade out smoothly around 450 eV in r²SCAN, 300 eV in PBEsol and 570 eV in LAK. The conductance per area, G, is averaged over the electrons' energies at 300 K, with the atoms at rest, and is summed over 30 inequivalent k-points in r²SCAN, on a fixed mesh of 14×4. With G₁ and G₂ the perfect crystals' ballistic conductances, the specific resistance is 1/G − (1/G₁ + 1/G₂)/2, a formula that takes the arriving electrons' directions to be randomised. 1 fΩ m² is 10⁻¹⁵ Ω m². The junction is one boundary of the periodic cell, cut midway to the next on each side, and not relaxed again. The program's second, refined self-consistent run was left out.", "structure_found_by": "Learned potentials only proposed the structures. 4 independent searches, and one more from their best, made 6,655 trials on the learned NEP89 and PET-MAD-XS, many with annealing, that varied the grains' slide and the boundary's number of atoms, and exchanged unlike atoms, at the crystal's own composition. The learned PET-MAD ranked the best, and another learned potential annealed the lowest again. r²SCAN relaxed 16 candidates, and this is the lowest that ended soundly, as the relaxation's mesh ranked them. No larger repeat was tried, and the search kept the boundary to a layer about 10 Å thick.", "tests": "These tests began from our usual meshes, which have a single layer of k-points along the normal. We tested one randomly drawn high-angle boundary in each of nine conductors, in r²SCAN. Grains about 1.7 times as thick changed the energy by at most 3%. Outside MoSi2, they changed the resistance by 4% in Cu and by under 2% in the rest. In six, 18 Å of each crystal in place of 11, and a finer sum over k-points, each changed the resistance by under 1%. MoSi2's changed by 7% with a longer slab and by 2% with a finer sum. Searches twice as long, from other seeds, changed the energy by at most 1.9% for eight boundaries in elemental metals and eight in compounds, but two of their resistances by 5 and 9%. For one boundary each in CoAl, RhAl, IrAl, NiSi and NiSi2, 22 Å of each crystal in place of 15 changed the resistance by at most 0.4%, though a crystal's potential had strayed by up to 0.5 eV. On 15 ordered grain boundaries in 11 conductors, 25 Å of each crystal in the slab changed the resistance by at most 0.5%. As a second code, SIESTA with TBtrans repeated 21 of our smaller general boundaries and faults in PBEsol, on the same structures and by the same formula. Of those, 9 had guests, and all were drawn at random. Our DFT code's whole resistance differed from SIESTA's by a median 0.9%, and by at most 19%.", "lab_check": "We found no usable measurement of the resistance of a boundary or fault in such a compound. On elemental metals' clean boundaries this method missed its lab check, as in earlier studies, since real polycrystals resisted up to several times as much. These energies haven't been compared with measurements.", "geometry": {"chosen": "At random, from the boundaries with unlike planes on the two sides that fit a small periodic cell, are turned by over 15° and lie over 10° from a symmetric one, leaving out those near Σ3 to Σ11. It stands for a general boundary, but isn't a draw from a real film's.", "lower grain": {"plane": "(1 -5 5)", "along_x": "[0 -1 -1]"}, "upper grain": {"plane": "(-7 -1 1)", "along_x": "[0 -1 -1]"}, "disorientation_deg": 61.9, "that_smallest_equivalent_rotation's_axis_from_the_boundary's_normal_deg": 37, "sigma": 17, "largest_strain_of_either_grain_in_the_plane_percent": 0.0, "r²SCAN_lattice_constants_A": [4.946, 4.946, 4.946]}, "doubts": ["Some of these results are doubtful; see the notes after them."], "energy_J_m2": {"r²SCAN": 2.06, "PBEsol": 2.07, "RPBE": 1.86}, "resistance": {"r²SCAN": {"specific_resistance_fOhm_m2": 2.87, "conductance_per_fOhm_m2": 0.2093, "perfect_crystal's_ballistic_conductance_per_fOhm_m2": {"lower grain": 0.495, "upper grain": 0.557}, "percent_of_channels_reflected": {"lower grain": 57.8, "upper grain": 62.4}, "percent_that_must_reflect_for_want_of_a_channel_at_the_same_wavevector_of_this_cell": {"lower grain": 15.0, "upper grain": 24.0}, "change_in_the_resistance_on_every_other_k_point_percent": 4.7}, "PBEsol": {"specific_resistance_fOhm_m2": 2.85, "conductance_per_fOhm_m2": 0.2089, "perfect_crystal's_ballistic_conductance_per_fOhm_m2": {"lower grain": 0.489, "upper grain": 0.548}, "percent_of_channels_reflected": {"lower grain": 57.3, "upper grain": 61.9}, "percent_that_must_reflect_for_want_of_a_channel_at_the_same_wavevector_of_this_cell": {"lower grain": 14.0, "upper grain": 24.0}, "change_in_the_resistance_on_every_other_k_point_percent": 4.5}, "LAK": {"specific_resistance_fOhm_m2": 2.85, "conductance_per_fOhm_m2": 0.2126, "perfect_crystal's_ballistic_conductance_per_fOhm_m2": {"lower grain": 0.509, "upper grain": 0.575}, "percent_of_channels_reflected": {"lower grain": 58.2, "upper grain": 63.0}, "percent_that_must_reflect_for_want_of_a_channel_at_the_same_wavevector_of_this_cell": {"lower grain": 16.0, "upper grain": 25.0}, "change_in_the_resistance_on_every_other_k_point_percent": 4.7}}, "its_range_across_methods_as_percent_of_their_mean": 0.6, "resistivity_that_one_such_boundary_across_a_line_every_10_nm_would_add_uOhm_cm": {"r²SCAN": 28.7, "PBEsol": 28.5, "LAK": 28.5}, "resistance_over_that_of_a_wall_that_scatters_every_electron_at_random": {"r²SCAN": 1.5, "PBEsol": 1.5, "LAK": 1.5}, "copper_by_the_same_methods": {"of": "the same boundary", "specific_resistance_fOhm_m2": {"r²SCAN": 0.145, "PBEsol": 0.145, "LAK": 0.148}, "this_one's_over_that": {"r²SCAN": 20, "PBEsol": 20, "LAK": 19}}, "another_form_of_this_boundary": {"about": "In r²SCAN, the highest form on which one of the searches ended, as the relaxation's mesh ranked them.", "energy_J_m2": 2.1, "specific_resistance_fOhm_m2": 2.89}, "the_boundary": {"about": "In r²SCAN, against the perfect crystal with as many atoms. An atom is disturbed if its dozen or so nearest neighbours lie, as a root mean square, over 0.25 Å from their places on either side, where one of the wrong element counts as missing.", "repeat's_area_A2": 174.7, "excess_volume_A3_per_A2": 0.2, "disturbed_atoms_per_nm2": 37.2, "thickness_of_their_layer_A": 7.8, "change_in_pairs_within_3.66_A_per_nm2": {"Al–Al": 4.6, "Al–Mo": -8.0, "Mo–Mo": -0.6}, "shortest_distances_A": {"Al–Al": {"here": 2.52, "in_the_bulk": 4.28}, "Al–Mo": {"here": 2.49, "in_the_bulk": 2.76}, "Mo–Mo": {"here": 2.39, "in_the_bulk": 2.47}}, "roomiest_hole's_distance_to_its_atoms_A": {"here": 2.18, "in_the_bulk": 1.78}}, "structure": {"repeat_in_the_plane_A": [[6.9949, 0.0, 0.0], [3.4975, 24.9768, 0.0]], "lower_crystal": {"fills_the_heights_below_A": -0.087, "vectors_A": [[-6.9949, 0.0, 0.0], [-3.4975, -24.9768, 0.0], [0.0, 4.8974, 0.6926]], "atoms_A": [["Al", 5.246, 12.488, 0.0], ["Al", 1.749, 14.937, 0.346], ["Mo", 3.497, 13.468, 1.905], ["Mo", 3.497, 15.917, 2.251], ["Mo", 2.623, 12.611, -0.866], ["Mo", 0.874, 12.366, 0.866], ["Mo", 2.623, 15.304, -2.251], ["Mo", 4.372, 15.06, -0.519]]}, "atoms_between_A": [["Al", 5.246, 12.488, 0.0], ["Mo", 4.327, 19.95, 0.012], ["Mo", 3.499, 1.227, 0.222], ["Al", 8.702, 14.934, 0.297], ["Mo", 7.927, 7.476, 0.302], ["Mo", 9.594, 22.405, 0.412], ["Al", 5.189, 17.379, 0.568], ["Mo", 6.158, 9.925, 0.576], ["Mo", 3.538, 3.677, 0.649], ["Mo", 4.375, 24.865, 0.846], ["Al", 8.704, 19.829, 0.877], ["Mo", 7.876, 12.364, 0.876], ["Mo", 3.554, 6.12, 1.009], ["Mo", 6.081, 14.813, 1.178], ["Al", 5.211, 22.281, 1.257], ["Mo", 3.538, 8.568, 1.314], ["Mo", 6.147, 2.344, 1.316], ["Mo", 7.814, 17.263, 1.45], ["Mo", 3.524, 11.021, 1.604], ["Al", 8.744, 24.74, 1.704], ["Mo", 0.919, 4.773, 1.733], ["Mo", 6.07, 19.704, 1.745], ["Mo", 3.483, 13.472, 1.895], ["Mo", 6.185, 7.203, 2.051], ["Mo", 7.837, 22.166, 2.103], ["Al", 1.777, 2.22, 2.162], ["Mo", 3.451, 15.914, 2.189], ["Mo", 7.912, 9.66, 2.317], ["Mo", 3.435, 18.353, 2.464], ["Mo", 6.105, 24.622, 2.54], ["Al", 5.284, 4.64, 2.61], ["Mo", 6.131, 12.137, 2.615], ["Mo", 3.456, 20.808, 2.782], ["Mo", 7.836, 14.57, 2.923], ["Al", 1.826, 7.074, 2.928], ["Mo", 4.366, 2.071, 3.005], ["Mo", 3.491, 23.27, 3.174], ["Al", 5.308, 9.549, 3.179], ["Mo", 6.043, 17.01, 3.185], ["Mo", 7.803, 19.466, 3.465], ["Al", 1.763, 12.005, 3.501], ["Mo", 2.691, 4.494, 3.508], ["Mo", 7.009, 0.749, 3.624], ["Mo", 4.445, 6.961, 3.81], ["Mo", 6.098, 21.926, 3.814], ["Al", 5.198, 14.448, 3.816], ["Mo", 2.688, 9.425, 4.034], ["Al", 8.65, 16.9, 4.069], ["Mo", 7.064, 3.178, 4.114], ["Mo", 7.852, 24.355, 4.236], ["Al", 5.169, 19.348, 4.325], ["Mo", 4.403, 11.885, 4.359], ["Mo", 7.089, 5.589, 4.524], ["Al", 8.711, 21.8, 4.628], ["Mo", 2.563, 14.345, 4.695], ["Mo", 2.572, 1.817, 4.779], ["Mo", 7.054, 8.061, 4.786], ["Mo", 4.291, 16.778, 4.952], ["Al", 5.266, 24.26, 5.062], ["Mo", 7.044, 10.532, 5.077], ["Mo", 9.51, 19.239, 5.203], ["Mo", 4.529, 4.259, 5.281], ["Mo", 7.011, 13.012, 5.407], ["Al", 5.248, 1.618, 5.441], ["Mo", 4.351, 21.711, 5.501], ["Mo", 2.691, 6.628, 5.565], ["Mo", 6.888, 15.461, 5.7], ["Mo", 4.439, 9.159, 5.758], ["Mo", 9.643, 24.091, 5.854], ["Mo", 6.856, 17.91, 5.945], ["Mo", 2.696, 11.669, 6.112], ["Mo", 6.948, 20.404, 6.119], ["Al", 1.828, 4.002, 6.14], ["Al", 5.4, 6.59, 6.439], ["Mo", 4.329, 14.1, 6.476], ["Al", 1.845, 9.042, 6.561], ["Mo", 7.084, 22.917, 6.631], ["Mo", 2.453, 16.623, 6.66], ["Mo", 0.653, 1.422, 6.728], ["Mo", 4.229, 19.011, 6.887], ["Al", 5.334, 11.597, 6.946], ["Mo", 9.579, 21.59, 7.187], ["Mo", 3.148, 0.526, 7.215], ["Al", 8.713, 14.048, 7.383], ["Al", 4.645, 23.812, 7.469], ["Mo", 0.988, 6.334, 7.482], ["Mo", 6.424, 4.165, 7.492], ["Mo", 6.176, 8.964, 7.494], ["Al", 4.912, 16.419, 7.672], ["Mo", 4.626, 2.532, 7.704], ["Mo", 7.966, 11.383, 7.791], ["Al", 8.434, 19.109, 7.815], ["Mo", 3.696, 5.024, 7.85], ["Al", 5.428, 21.34, 7.96], ["Mo", 3.49, 7.517, 8.206], ["Mo", 7.513, 16.564, 8.247], ["Mo", 6.115, 13.98, 8.325], ["Mo", 9.143, 24.549, 8.351], ["Mo", 3.701, 9.998, 8.435], ["Mo", 5.802, 18.73, 8.752], ["Mo", 2.077, 2.99, 8.765], ["Mo", 3.61, 12.456, 8.925], ["Mo", 7.997, 8.637, 9.006], ["Mo", 3.364, 20.172, 9.272], ["Mo", 5.725, 6.545, 9.283], ["Mo", 8.235, 21.775, 9.307], ["Mo", 2.898, 17.583, 9.344], ["Mo", 6.167, 11.101, 9.509], ["Mo", 6.524, 23.545, 9.515], ["Al", 3.843, 22.73, 9.599], ["Mo", 3.199, 14.858, 9.653], ["Mo", 1.268, 0.344, 9.699], ["Mo", 6.522, 2.037, 9.863], ["Al", 3.889, 1.154, 9.876], ["Al", 8.165, 12.983, 9.931], ["Al", 7.423, 4.65, 10.205], ["Mo", 4.795, 3.773, 10.22], ["Mo", 2.045, 10.449, 10.35], ["Mo", 5.778, 20.886, 10.435], ["Mo", 5.066, 16.361, 10.444], ["Al", 7.557, 15.414, 10.455], ["Mo", 3.061, 5.512, 10.477], ["Mo", 9.123, 24.248, 10.865], ["Al", 3.887, 8.167, 10.907], ["Mo", 5.619, 13.516, 10.964], ["Mo", 1.288, 7.199, 11.014], ["Mo", 6.811, 18.004, 11.021], ["Al", 4.197, 18.866, 11.281], ["Mo", 2.154, 2.708, 11.31], ["Mo", 6.5, 8.983, 11.34], ["Mo", 8.455, 19.724, 11.349], ["Mo", 4.712, 10.731, 11.6], ["Mo", 3.115, 21.461, 11.772], ["Mo", 9.342, 16.968, 11.846], ["Mo", 5.657, 6.134, 11.849], ["Al", 7.509, 22.337, 11.879], ["Al", 7.313, 11.596, 11.967], ["Mo", 3.034, 12.481, 11.988], ["Mo", 4.851, 23.189, 12.036], ["Mo", 6.561, 24.907, 12.233], ["Al", 0.432, 0.778, 12.316], ["Mo", 4.808, 1.621, 12.46], ["Mo", 8.343, 14.134, 12.538], ["Al", 3.973, 15.009, 12.591], ["Mo", 2.117, 9.595, 12.672], ["Mo", 6.553, 3.341, 12.681], ["Mo", 5.797, 20.399, 12.792], ["Al", 3.906, 4.184, 12.832], ["Mo", 6.615, 15.836, 12.95], ["Mo", 1.285, 5.036, 12.968], ["Mo", 3.046, 6.757, 13.275], ["Mo", 9.219, 23.815, 13.367], ["Mo", 4.909, 17.533, 13.381], ["Mo", 5.659, 13.063, 13.464], ["Al", 7.363, 7.597, 13.527], ["Al", 7.543, 18.41, 13.561], ["Mo", 4.748, 8.481, 13.636], ["Mo", 3.167, 19.271, 13.758], ["Mo", 2.198, 2.228, 13.844], ["Mo", 6.503, 10.197, 14.066], ["Mo", 8.384, 20.981, 14.12], ["Al", 3.904, 11.085, 14.202], ["Mo", 9.269, 16.441, 14.289], ["Al", 3.991, 21.858, 14.323], ["Mo", 5.662, 5.629, 14.354], ["Mo", 6.606, 22.712, 14.442], ["Mo", 8.284, 11.933, 14.467], ["Mo", 4.838, 24.435, 14.716], ["Al", 3.956, 0.298, 14.861], ["Mo", 3.076, 13.648, 14.892], ["Mo", 6.575, 1.136, 14.979], ["Al", 7.447, 14.487, 15.091], ["Mo", 5.755, 19.868, 15.154]], "upper_crystal": {"fills_the_heights_above_A": 15.178, "vectors_A": [[-6.9949, 0.0, 0.0], [-3.4975, -24.9768, 0.0], [3.4975, 3.4282, 0.6926]], "atoms_A": [["Al", 3.95, 13.997, 17.516], ["Al", 0.452, 14.487, 15.091], ["Mo", 2.201, 15.956, 16.65], ["Mo", 2.201, 16.446, 14.226], ["Mo", 1.327, 13.14, 17.342], ["Mo", -0.422, 14.854, 17.689], ["Mo", 1.327, 11.916, 14.572], ["Mo", 3.076, 13.63, 14.918]]}}, "notes_on_the_results": {"doubts": ["Atoms in the middle between the two boundaries lie up to 0.3 Å from the crystal's sites, so the junction is strained where it meets the perfect crystals, and a longer cell may give other values.", "In r²SCAN, PBEsol and LAK: a crystal's potential in the slab strays from its bulk's by over 0.15 eV somewhere, so the slab may be too short."]}, "run_times": ["r²SCAN relaxation of the bulk, in our DFT code (8 atoms): 10 s on one H100.", "search for the boundary's low forms, on the learned potentials NEP89, PET-MAD-XS and PET-MAD, 5 runs: 8,738 to 8,839 s each on 32 vCPUs (AMD EPYC, Intel Xeon).", "anneals by molecular dynamics, and relaxations with a learned potential, and not DFT, 2 runs (344 to 360 atoms): 801 to 828 s each on one shared H100.", "r²SCAN relaxation of a form of the boundary, in our DFT code, 16 runs (344 to 360 atoms): 237 to 671 s each on 32 vCPUs (AMD EPYC, AMD EPYC 9755, Intel Xeon).", "r²SCAN single points of the grains' perfect crystals, in our DFT code (8 atoms): 21 s on 16 vCPUs (Intel Xeon 6975P-C).", "r²SCAN single point of the bicrystal, in our DFT code, 2 runs (344 to 360 atoms): 127 to 141 s each on one H100.", "r²SCAN single points of the grains' perfect crystals, in our DFT code (8 atoms): 20 s on one H100.", "PBEsol relaxation of the bulk, in our DFT code (8 atoms): 10 s on one H100.", "PBEsol single point of the bicrystal, in our DFT code (344 atoms): 73 s on one H100.", "PBEsol single points of the grains' perfect crystals, in our DFT code (8 atoms): 15 s on one H100.", "RPBE relaxation of the bulk, in our DFT code (8 atoms): 15 s on 16 vCPUs (Intel Xeon).", "RPBE single point of the bicrystal, in our DFT code (344 atoms): 81 s on one H100.", "RPBE single points of the grains' perfect crystals, in our DFT code (8 atoms): 18 s on one H100.", "r²SCAN transmission in our DFT code, 2 runs (523 to 531 atoms): 1,010 to 1,058 s each on one H100.", "PBEsol transmission in our DFT code (523 atoms): 619 s on one H100.", "LAK transmission in our DFT code (523 atoms): 4,023 s on one H100."]}